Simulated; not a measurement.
{"material": "amorphous SiO₂/largely crystalline HfO₂ with an oxide layer of 50% Be and 50% P", "family": "dipole layers between amorphous silica and largely crystalline hafnia", "design": {"dopant": "Be", "codopant": "P", "share": 50}, "added_cations_1e14_per_cm2": {"Be": 3.63, "P": 3.63}, "method": "Learned potentials made this structure. NEP89 quenched the two films, and PET-MAD relaxed them, and then, with every mass set to 25 u, melted the middle of the stack at 5000 K, held it at 3200 K for 4.5 ps, cooled it to 1400 K in 9 ps and then to 100 K, and relaxed it. r²SCAN at 500 eV (PAW, Γ point, dipole correction) then relaxed it for up to 12 steps, towards 0.12 eV/Å. Atoms tagged 0 stayed where the potentials put them, and those tagged 2 moved as one body. The undoped stacks' and crystalline oxides' values were calculated beforehand in the DFT code, with the same PAW files. A threshold shift is the vacuum step of a blank, which is the same stack with a layer of HfO₂, less this stack's. In trials with P alone, no chain of bonds joined the silica to the hafnia in 3 of 16 cells. The shift of such a cell is that of two separate faces with the oxide between them, and not of a bonded gate stack.", "check_against_measurements": "This method missed its check: for six elements, differences between mean shifts were 0.32 V off, where 0.25 was allowed and predicting no change gives 0.44. That supports a large change's direction, and not its size. The other quantities are unchecked. No measured shift was compared for Be. No measured shift was compared for P.", "limits": "There is no silicon channel, gate metal or fixed charge, and the layer was put at the interface by hand. The potentials have no explicit long-range electrostatics. PET-MAD's energies favour large dipoles more than r²SCAN's do, so it probably exaggerates differences between layers. The slab's free faces can set its gap. The melt's height is fixed by an assumed volume for each oxide, which the added thickness mostly repeats.", "note": "This is one small glass. Its step scatters from glass to glass by 0.6 to 1.2 V, depending on the layer, so only the mean of many is a prediction. A state's shares are as the DFT code divides it among the atoms, and another division would give other shares.", "zero_of_the_shifts": "The blank only adds HfO₂ to HfO₂, which should shift nothing, yet its vacuum step lies 0.26 ± 0.05 V from that of the stack with no layer, for an unknown cause. So the zero of these shifts is unsure by about that much, and those from the blank were mostly more negative than the measured ones. This layer's mean shift is negative from the blank and positive from the stack with no layer, so the calculation doesn't show which way it moves a threshold.", "threshold_shift_of_all_cells_V": {"mean": -0.254, "standard_error": 0.106, "cells": 126, "mean_from_the_stack_with_no_layer": 0.026}, "r2SCAN": {"vacuum_step_hafnia_less_silica_eV": -0.668, "slab_gap_eV": 4.016, "highest_filled_state_shares": {"O": 0.95, "Si": 0.0, "Hf": 0.05, "Be": 0.0, "P": 0.0}, "lowest_empty_state_shares": {"O": 0.38, "Si": 0.0, "Hf": 0.6, "Be": 0.0, "P": 0.02}, "threshold_shift_V": -0.958, "largest_force_left_eV_per_angstrom": 0.105, "dopants": {"Be": {"effective_coordination_number": 3.17, "oxygen_bond_angstrom": 1.576, "share_of_its_oxygens_on_Si": 0.18, "share_of_its_oxygens_on_Hf": 0.64}, "P": {"effective_coordination_number": 3.95, "oxygen_bond_angstrom": 1.542, "share_of_its_oxygens_on_Si": 0.19, "share_of_its_oxygens_on_Hf": 0.69}}, "Si_O_Si_bridges": 45, "oxygens_on_one_Si": 6, "O_O_bonds": 0}, "structure_from_the_learned_potentials": {"cell_angstrom": [10.5, 10.5, 29.0], "elements": "O Si O O O O O O O O O O O Si Si Si O O Si Si O O O O Si Si O Si Si O Si O Si O O O O Si O Si Si O O O Si O O O O O Si O O O O O O O Si O Si O Si O O Si Si Si Si O O O O Hf O O O Hf O O O Hf O O Hf O O Hf Hf O O Hf O O O O Hf O O O O Hf Hf O Hf O Hf Hf O Hf O O O Hf O O Hf O O Hf O O O Hf Hf O Hf O O O O Hf Hf O O Hf O O O O O Hf O O O O O Be O O O Be O O Be O O Be P O P O P O O P", "tags": "1001100011101111001100100000111001101100011111010110100111100001110011001211212221112211222111111221212222212112122211212211211122122112211122211111111111111111111111", "positions_angstrom": [[8.164, 9.324, 12.027], [8.002, 7.991, 6.071], [7.133, 3.147, 7.442], [7.849, 6.632, 9.565], [0.589, 4.329, 9.585], [8.863, 3.274, 5.534], [6.727, 7.056, 5.684], [1.797, 2.548, 8.521], [10.038, 4.99, 12.466], [4.17, 5.43, 12.591], [1.444, 6.279, 10.854], [3.029, 1.208, 6.607], [10.225, 7.623, 12.28], [6.774, 10.035, 11.668], [8.612, 4.432, 13.017], [3.293, 6.438, 13.53], [7.755, 9.486, 5.409], [6.931, 1.698, 5.185], [4.54, 4.581, 11.258], [4.13, 9.186, 12.302], [6.109, 5.636, 7.817], [7.339, 0.576, 7.546], [10.386, 1.906, 10.462], [2.779, 5.827, 8.423], [5.842, 5.8, 6.23], [6.678, 1.872, 8.312], [9.803, 2.257, 7.99], [6.895, 0.259, 5.987], [4.888, 9.167, 9.51], [3.914, 6.303, 15.006], [0.581, 6.244, 12.247], [10.271, 7.116, 8.202], [10.006, 3.238, 6.671], [3.79, 0.17, 12.922], [5.234, 3.149, 11.589], [5.298, 10.439, 5.989], [5.658, 5.384, 10.403], [6.727, 2.54, 11.375], [10.113, 4.796, 7.117], [2.876, 5.554, 6.823], [8.895, 7.682, 8.861], [7.053, 2.228, 9.821], [7.779, 3.677, 11.872], [6.204, 9.965, 10.115], [9.648, 8.94, 11.53], [0.124, 10.184, 11.824], [8.03, 8.326, 7.656], [3.161, 4.323, 10.461], [1.516, 6.285, 6.238], [5.722, 9.154, 12.535], [0.324, 1.286, 11.885], [4.183, 9.732, 8.155], [6.854, 1.096, 12.102], [0.881, 2.665, 6.022], [4.234, 6.1, 6.099], [9.471, 8.717, 9.941], [8.959, 7.503, 18.172], [3.788, 9.175, 10.718], [1.981, 5.195, 9.754], [3.01, 3.944, 6.63], [10.464, 6.344, 6.778], [6.355, 4.455, 5.415], [4.367, 0.51, 7.192], [10.175, 2.019, 13.114], [1.982, 1.526, 11.893], [6.265, 6.331, 9.256], [2.219, 2.569, 6.941], [7.271, 3.165, 5.829], [0.343, 2.755, 9.192], [5.379, 7.673, 9.221], [9.401, 7.14, 5.772], [5.075, 1.674, 8.095], [7.077, 1.803, 20.03], [9.112, 10.036, 23.387], [3.989, 2.034, 20.131], [9.578, 1.85, 18.436], [5.612, 8.573, 21.994], [2.198, 5.657, 19.583], [2.112, 0.796, 21.807], [2.112, 3.321, 21.995], [7.362, 0.83, 23.763], [1.763, 1.206, 16.145], [0.174, 0.165, 16.901], [0.449, 7.908, 16.333], [7.361, 7.454, 22.283], [3.86, 6.081, 23.754], [8.315, 10.204, 17.89], [3.87, 3.222, 18.476], [2.112, 10.038, 23.388], [3.863, 8.888, 23.814], [9.11, 0.79, 21.804], [5.344, 0.633, 19.79], [4.265, 3.567, 16.116], [0.792, 5.654, 17.441], [1.713, 0.652, 14.187], [6.382, 9.735, 16.186], [8.882, 6.066, 19.654], [3.862, 0.83, 23.758], [2.112, 8.571, 21.996], [5.892, 6.734, 17.815], [5.612, 6.047, 21.802], [5.692, 5.724, 19.698], [3.862, 2.206, 22.288], [9.112, 3.316, 21.998], [5.612, 4.79, 23.384], [7.359, 3.64, 23.813], [3.86, 7.457, 22.285], [0.355, 3.726, 17.67], [7.361, 8.888, 23.81], [4.834, 5.439, 16.51], [7.367, 2.384, 16.644], [0.363, 3.637, 23.813], [7.376, 4.668, 20.017], [5.613, 10.039, 23.387], [9.113, 8.567, 21.995], [0.359, 6.078, 23.763], [7.506, 3.063, 18.548], [3.359, 5.313, 17.869], [9.115, 6.04, 21.802], [0.469, 8.217, 18.202], [2.106, 6.045, 21.804], [3.862, 3.64, 23.813], [5.943, 2.394, 14.603], [5.686, 1.043, 16.152], [0.361, 7.451, 22.288], [7.848, 5.803, 13.624], [7.104, 8.384, 17.416], [7.261, 7.202, 20.129], [0.362, 8.887, 23.815], [7.361, 6.081, 23.755], [3.915, 4.649, 20.115], [2.111, 4.789, 23.386], [7.361, 2.203, 22.289], [0.444, 6.946, 19.913], [3.672, 9.855, 20.166], [0.362, 2.202, 22.287], [5.612, 3.322, 21.993], [3.702, 0.77, 16.02], [5.273, 9.159, 18.599], [1.167, 4.054, 19.51], [5.614, 0.796, 21.806], [9.112, 4.788, 23.387], [0.36, 0.828, 23.759], [10.438, 9.961, 19.16], [5.732, 4.164, 18.24], [6.88, 4.91, 15.708], [8.599, 3.461, 14.353], [0.085, 6.45, 16.279], [9.344, 5.746, 15.625], [1.691, 6.108, 13.442], [9.062, 4.415, 18.308], [7.212, 3.191, 15.284], [2.672, 8.424, 18.31], [3.346, 2.517, 13.75], [4.497, 2.929, 14.718], [0.386, 2.753, 15.748], [7.414, 7.351, 15.629], [9.968, 2.654, 14.472], [2.729, 1.245, 13.216], [3.403, 7.988, 13.046], [7.906, 5.984, 15.19], [5.257, 1.617, 18.044], [9.688, 0.337, 18.128], [4.041, 7.34, 20.01], [2.113, 2.472, 17.677], [3.881, 8.699, 19.216]]}, "structure_after_r2SCAN": {"cell_angstrom": [10.5, 10.5, 29.0], "elements": "O Si O O O O O O O O O O O Si Si Si O O Si Si O O O O Si Si O Si Si O Si O Si O O O O Si O Si Si O O O Si O O O O O Si O O O O O O O Si O Si O Si O O Si Si Si Si O O O O Hf O O O Hf O O O Hf O O Hf O O Hf Hf O O Hf O O O O Hf O O O O Hf Hf O Hf O Hf Hf O Hf O O O Hf O O Hf O O Hf O O O Hf Hf O Hf O O O O Hf Hf O O Hf O O O O O Hf O O O O O Be O O O Be O O Be O O Be P O P O P O O P", "tags": "1001100011101111001100100000111001101100011111010110100111100001110011001211212221112211222111111221212222212112122211212211211122122112211122211111111111111111111111", "positions_angstrom": [[8.182, 9.375, 12.017], [8.002, 7.991, 6.071], [7.133, 3.147, 7.442], [7.857, 6.629, 9.562], [0.593, 4.327, 9.585], [8.863, 3.274, 5.534], [6.727, 7.056, 5.684], [1.797, 2.548, 8.521], [10.061, 4.985, 12.46], [4.17, 5.51, 12.559], [1.436, 6.292, 10.836], [3.029, 1.208, 6.607], [10.202, 7.618, 12.257], [6.781, 10.067, 11.665], [8.632, 4.432, 13.012], [3.29, 6.494, 13.519], [7.755, 9.486, 5.409], [6.931, 1.698, 5.185], [4.541, 4.621, 11.258], [4.136, 9.228, 12.302], [6.109, 5.636, 7.817], [7.339, 0.576, 7.546], [10.384, 1.904, 10.458], [2.779, 5.827, 8.423], [5.842, 5.8, 6.23], [6.678, 1.872, 8.312], [9.803, 2.257, 7.99], [6.895, 0.259, 5.987], [4.9, 9.179, 9.51], [3.91, 6.344, 14.986], [0.582, 6.254, 12.234], [10.271, 7.116, 8.202], [10.006, 3.238, 6.671], [3.794, 0.224, 12.879], [5.245, 3.196, 11.597], [5.298, 10.439, 5.989], [5.656, 5.412, 10.394], [6.728, 2.572, 11.372], [10.113, 4.796, 7.117], [2.876, 5.554, 6.823], [8.895, 7.682, 8.861], [7.045, 2.245, 9.817], [7.804, 3.69, 11.852], [6.21, 9.989, 10.112], [9.652, 8.948, 11.514], [0.173, 10.161, 11.779], [8.03, 8.326, 7.656], [3.163, 4.333, 10.464], [1.516, 6.285, 6.238], [5.728, 9.191, 12.536], [0.318, 1.266, 11.876], [4.183, 9.732, 8.155], [6.85, 1.127, 12.096], [0.881, 2.665, 6.022], [4.234, 6.1, 6.099], [9.458, 8.733, 9.927], [8.941, 7.511, 18.112], [3.803, 9.184, 10.716], [1.983, 5.197, 9.756], [3.01, 3.944, 6.63], [10.464, 6.344, 6.778], [6.355, 4.455, 5.415], [4.367, 0.51, 7.192], [10.122, 1.936, 13.112], [1.96, 1.568, 11.907], [6.273, 6.346, 9.249], [2.219, 2.569, 6.941], [7.271, 3.165, 5.829], [0.342, 2.754, 9.193], [5.404, 7.696, 9.198], [9.401, 7.14, 5.772], [5.075, 1.674, 8.095], [7.051, 1.815, 19.992], [9.071, 10.035, 23.332], [3.968, 2.023, 20.073], [9.574, 1.822, 18.458], [5.571, 8.572, 21.939], [2.157, 5.634, 19.534], [2.071, 0.795, 21.752], [2.072, 3.32, 21.94], [7.322, 0.829, 23.708], [1.75, 1.09, 16.183], [0.232, -0.006, 17.102], [0.469, 7.867, 16.316], [7.32, 7.453, 22.228], [3.82, 6.08, 23.7], [8.274, 10.216, 17.906], [3.852, 3.218, 18.434], [2.072, 10.037, 23.333], [3.822, 8.887, 23.76], [9.069, 0.789, 21.749], [5.331, 0.638, 19.746], [4.258, 3.583, 16.101], [0.809, 5.526, 17.338], [1.733, 0.646, 14.19], [6.389, 9.736, 16.158], [8.857, 6.075, 19.602], [3.822, 0.829, 23.703], [2.072, 8.57, 21.941], [5.877, 6.74, 17.772], [5.572, 6.046, 21.747], [5.651, 5.732, 19.656], [3.821, 2.204, 22.233], [9.071, 3.315, 21.944], [5.571, 4.789, 23.329], [7.318, 3.639, 23.758], [3.82, 7.456, 22.23], [0.33, 3.651, 17.637], [7.32, 8.887, 23.755], [4.814, 5.456, 16.485], [7.372, 2.4, 16.62], [0.323, 3.636, 23.758], [7.343, 4.687, 19.973], [5.572, 10.038, 23.332], [9.073, 8.566, 21.94], [0.319, 6.077, 23.708], [7.477, 3.091, 18.529], [3.358, 5.345, 17.842], [9.075, 6.039, 21.748], [0.429, 8.308, 18.155], [2.066, 6.044, 21.75], [3.822, 3.639, 23.758], [5.932, 2.414, 14.581], [5.701, 1.046, 16.126], [0.321, 7.45, 22.234], [7.858, 5.801, 13.599], [7.089, 8.381, 17.394], [7.231, 7.214, 20.066], [0.322, 8.886, 23.76], [7.321, 6.08, 23.7], [3.883, 4.642, 20.072], [2.071, 4.788, 23.332], [7.32, 2.202, 22.234], [0.422, 6.946, 19.817], [3.668, 9.858, 20.171], [0.322, 2.201, 22.232], [5.571, 3.321, 21.938], [3.71, 0.772, 15.99], [5.227, 9.161, 18.555], [1.167, 4.002, 19.458], [5.574, 0.795, 21.751], [9.071, 4.787, 23.332], [0.319, 0.827, 23.704], [10.282, 9.933, 19.346], [5.706, 4.174, 18.206], [6.873, 4.912, 15.673], [8.604, 3.453, 14.338], [0.093, 6.407, 16.275], [9.334, 5.74, 15.608], [1.694, 6.146, 13.423], [9.058, 4.404, 18.294], [7.195, 3.211, 15.27], [2.62, 8.516, 18.286], [3.336, 2.552, 13.734], [4.481, 2.934, 14.721], [0.319, 2.575, 15.754], [7.406, 7.354, 15.594], [9.916, 2.562, 14.473], [2.722, 1.277, 13.22], [3.391, 8.052, 13.059], [7.904, 5.988, 15.168], [5.252, 1.621, 18.003], [9.642, 0.299, 18.254], [3.985, 7.346, 19.944], [2.116, 2.44, 17.609], [3.842, 8.724, 19.19]]}, "run_times": ["melt and quench of 2 cells with the learned potential PET-MAD, 64 runs (166 atoms): 2,256 to 5,092 s each on 4 vCPUs (AMD EPYC, Intel Xeon).", "r²SCAN relaxation, 126 runs (166 atoms): 120 to 810 s each on 16 vCPUs (AMD EPYC, Intel Xeon).", "HSE06 single point, 4 runs (166 atoms): 592 to 668 s each on 16 vCPUs (AMD EPYC, Intel Xeon)."]}